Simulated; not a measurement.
{"material": "amorphous Hf₁O₁.₇₁N₀.₁₉ on InGaAs₂", "family": "amorphous insulators on silicon, germanium and other cubic channels", "design": {"channel": "InGaAs2", "host": "Hf", "guest": null, "share": 0.4, "nitrogen": 0.1}, "what": "band alignment of amorphous Hf₁O₁.₇₁N₀.₁₉ and InGaAs₂(001), as the mean of 10 stacks", "method": "A stack is periodic, with two abrupt interfaces on InGaAs₂(001), and has no native oxide, interlayer, hydrogen or fixed charge. Both of the channel's faces end in Ga and In. The insulator has just enough extra anions to take the electrons of the faces' cut bonds. The channel is an unstrained, ordered cell of eight atoms, and not a random alloy. The insulator was melted and quenched between the faces by the learned potential PET-MAD, with every mass set to 25 u, under restraints that keep the channel whole, its back bonds free of anions, the anions apart and the film unpolarised. Then r²SCAN relaxed it for up to about eight steps at one k-point, with the channel's inner planes held, and lined up the two sides by the potentials at their atoms. The insulator's edges are medians over 6 cells of the glass alone, which PET-MAD quenched and r²SCAN relaxed. They are from PBE0 with 1/ε∞ of exact exchange, in one snapshot of PET-MAD's zero-point and 300 K vibrations. The channel's edges are HSE06's at r²SCAN's lattice, with the valence edge raised as spin–orbit coupling raises r²SCAN's. The code is our DFT code, but for the channel's lattice and spin–orbit shift and the glass's ε∞, which are VASP's. The optical permittivity is from r²SCAN in VASP.", "check_against_measurements": {"summary": "This method failed its check, against internal photoemission from one group on 12 channels and photoemission from seven groups on silicon. Between channels, a change in the insulator's conduction edge over the channel's valence edge was 0.68 eV off (root mean square), where 0.5 was allowed and predicting no change gives 0.70. A change of insulator was 0.69 eV off for electrons, against 0.64, and 0.87 for holes, against 0.92. Without silica, both were about twice as far off as predicting no change. Against internal photoemission, the conduction edges of insulators other than silica lay 0.5 eV too low on silicon, on average, and 0.5 eV too high on germanium. Barriers for holes were 0.7 eV too high on average, and Al₂O₃'s and HfO₂'s on silicon 0.9 to 2.3 eV too high. Nine of the alloy channels weren't compared, SiGe among them. The channel's gap, which the barrier for electrons subtracts, is unchecked, as are the density, the permittivity and the bonds.", "properties": {}}, "caveats": ["The potential feels no long-range field, and it sets where the ions near the interface end up, and so the interface's dipole. Melting eight pairs again in r²SCAN moved their mean barriers by up to 0.7 eV, and the standard errors leave that out.", "A stack has a gap if r²SCAN gives it over 0.3 eV at its one k-point. The others are averaged in, and the mean is unsound if they are the majority.", "By our own rule, a cell is partly crystallised if its cations' strongest Bragg peak is over half a perfect crystal's. Glassy ones have 0.15 to 0.4 of it, and some lie between.", "The hybrid's gaps of these glasses can miss those of real films by about 2 eV either way. Silica's is 9.9 eV against a measured 8.9 (Afanas'ev and Stesmans, 2000)."], "against_photoemission": "This very pair wasn't compared. In the check's HfO₂ on InGaAs₂, the insulator's conduction edge over the channel's valence edge is within 0.1 eV of one group's measured value, and the barrier for holes is 0.55 eV above what follows from that group's gap of the insulator. Nitrogen moves the valence edge, and this design may miss by another amount.", "percent_of_stacks_with_a_gap": 100.0, "channel_gap_ev": 0.52, "values": {"electron_barrier_ev": 2.69, "hole_barrier_ev": 2.085, "insulator_gap_ev": 5.296, "density_g_cm3": 9.211, "optical_permittivity": 4.431}, "standard_errors_of_sampling": {"electron_barrier_ev": 0.124, "hole_barrier_ev": 0.103, "insulator_gap_ev": 0.096, "density_g_cm3": 0.117, "optical_permittivity": 0.054}, "standard_deviation_between_stacks_ev": 0.313, "with_the_glass_edges_from": {"r2scan": {"electron_barrier_ev": 2.166, "hole_barrier_ev": 1.338}, "hse06": {"electron_barrier_ev": 2.546, "hole_barrier_ev": 1.896}, "dielectric_dependent_pbe0_at_rest": {"electron_barrier_ev": 2.835, "hole_barrier_ev": 2.16}}, "partly_crystallised_but_counted_with_the_rest": {"stacks": "0 of 10", "cells_of_the_glass": "0 of 6"}, "definitions": "The barrier for holes is the channel's valence edge less the insulator's, and that for electrons is the insulator's conduction edge less the channel's. By our own rule, the glass's valence edge passes over one filled level for every 20 anions, which in oxides usually puts it 0.2 to 0.7 eV under the highest, and with nitrogen can put it further. Its conduction edge passes over up to as many empty levels that are spread over fewer than ten atoms.", "run_times": ["r²SCAN and HSE06 on the channel's crystal in our DFT code (8 atoms): 279 s on 16 vCPUs (AMD EPYC).", "melt, quench and vibrations of the glass with PET-MAD, 6 runs (99 atoms): 1,754 to 2,446 s each on 4 vCPUs (AMD EPYC).", "r²SCAN relaxation of the glass in our DFT code, 6 runs (99 atoms): 129 to 827 s each on 16 vCPUs (AMD EPYC, Intel Xeon).", "levels of the glass in our DFT code, once with HSE06 and twice with dielectric-dependent PBE0, 6 runs (99 atoms): 423 to 873 s each on 16 vCPUs (AMD EPYC, Intel Xeon).", "melt and quench of the insulator on the channel with PET-MAD, 10 runs (239 atoms): 959 to 1,189 s each on 16 vCPUs (AMD EPYC, Intel Xeon).", "r²SCAN relaxation of the stack in our DFT code, 10 runs (239 atoms): 386 to 978 s each on 16 vCPUs (AMD EPYC, Intel Xeon)."]}